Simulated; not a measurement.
{"formula": "YbYV2O8", "space_group": "I-4m2", "property": "band gap", "method": {"name": "HSE06, without phonons or spin–orbit coupling", "program": "dft", "known_error": "We have no test on such magnets, and in our tests on 44 magnetic insulators of 3d metals HSE06 missed the measured gap by 0.7 eV on average."}, "notes": ["Whether the gap is direct is judged in the zone of the magnetic cell, which is twice as large as the crystal's primitive cell and folds its bands.", "Spin–orbit coupling, which is left out, splits a partly filled f shell, and may change this gap markedly.", "The remaining notes are on the crystal's structure and ground state.", "r²SCAN binds trivalent Yb too weakly, by about 0.6 eV for each Yb atom beyond its usual error, and divalent YbCl₂ by 0.4, in our tests against measurement. It also puts Yb's filled 4f levels too high, which narrows the gap of a compound of divalent Yb or closes it.", "r²SCAN can choose the wrong magnetic order, or give one to a crystal that really has none."], "caution": "The crystal's structure or ground state is in some doubt; see the notes after the results.", "values": {"band_gap_eV": 4.49, "gap_type": "direct", "least_direct_gap_eV": 4.49, "band_gap_with_spin_orbit_eV": null}, "structure": {"cell": {"a": 7.089, "c": 6.255}, "sites": [["Yb", "2a", 0, 0, 0], ["Y", "2c", 0, 0.5, 0.25], ["V", "2b", 0, 0, 0.5], ["V", "2d", 0, 0.5, 0.75], ["O", "8i", 0.184, 0, 0.6755], ["O", "8i", 0.314, 0, 0.0765]], "relaxed_in": "r²SCAN", "starting_structure": "a guess, made by putting other elements into another crystal's structure, and relaxing or resizing it with learned potentials"}, "ground_state": {"method": "r²SCAN", "program": "dft", "energy_above_hull_meV_per_atom": 1, "band_gap_eV": 1.0, "band_gap_with_spin_orbit_eV": 0.74, "magnetic_order": "antiferromagnetic", "kind_of_order_is_decided_in_this_method": false}, "notes_on_the_results": {"notes": ["HSE06 with spin–orbit coupling isn't set up here for magnets. The change that the coupling makes in r²SCAN would leave a gap of 4.24 eV, but what it does to this partly filled shell there needn't hold in HSE06.", "The remaining notes are on the crystal's structure and ground state.", "The magnetic order is undecided, since the states that were compared may fill their orbitals differently."]}, "run_times": {"this_property": ["HSE06 single point with band energies (24 atoms, 24 k-points, bands at 7 k-points, spin-polarised): 6.8 min on 16 vCPUs (Intel Xeon)."]}}